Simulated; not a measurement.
{"formula": "LaCuOTe", "space_group": "P4/nmm", "property": "each d shell's own U and V, and the gap and moments with them", "method": {"name": "linear response for U and V, starting from the crystal as relaxed in r²SCAN", "program": "dft", "settings": {"element": "Cu"}, "run_in": "PBEsol+U+V", "as_run": ["Linear response in the DFT code, in PBEsol, gives this crystal no U. Cu has a full d shell, with every orbital at least 97% filled, and a full shell barely responds to a shift of its levels, so that a U from it would mean nothing."], "in_general": "U, the repulsion within a d shell, and V, that with the ligands' p shells, come from their occupations' response to shifted levels, self-consistently in PBEsol, on the ground state's structure and magnetic order. A U belongs to its functional and orbitals, here the 2+ ions'. Gaps missed measured ones by 0.7 eV on average. A 3d oxide's valence top can be falsely O p, as in LiCoO₂. The DFT code calculates the states, their responses and each U and V. Our own scripts take means, gaps and orbitals' shares from its outputs, and the middle of any V that it gives only as a range."}, "structure": {"origin_choice": 2, "cell": {"a": 4.178, "c": 9.376}, "sites": [["La", "2c", 0.25, 0.25, 0.3737], ["Cu", "2a", 0.75, 0.25, 0], ["O", "2b", 0.75, 0.25, 0.5], ["Te", "2c", 0.25, 0.25, 0.8266]], "relaxed_in": "r²SCAN", "starting_structure": "a calculated one from the Materials Project"}, "values": {"mean_U_by_linear_response_in_eV": null, "mean_V_to_the_ligands_by_linear_response_in_eV": null, "band_gap_by_PBEsol+U+V_in_eV": null, "largest_moment_of_an_atom_by_PBEsol+U+V_in_μB": null, "d_share_of_the_valence-band_top_by_PBEsol+U+V_in_%": null}, "notes_on_the_results": {"notes": ["Linear response in the DFT code, in PBEsol, gives this crystal no U. Cu has a full d shell, with every orbital at least 97% filled, and a full shell barely responds to a shift of its levels, so that a U from it would mean nothing."]}, "run_times": {"this_calculation": ["PBEsol+U+V ground state (8 atoms, 18 k-points): 3 s on 4 vCPUs (AMD EPYC)."]}}